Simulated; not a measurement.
{"formula": "InSbSe", "space_group": "Pm", "property": "piezoelectric response", "method": {"name": "r²SCAN+rVV10, from the Berry phases and stresses of strained cells, the Born charges and the vibrations at Γ, at 0 K, with the response to a field in r²SCAN", "program": "dft", "known_error": "In our tests of r²SCAN on three crystals like wurtzite, d₃₃ was 2 to 20% from the measured one, and a soft crystal's coefficients, or those whose electrons' and atoms' parts largely cancel, can be much further off."}, "notes": ["The coefficients are the independent ones of one domain, in Voigt's notation, with x along a and y in the plane of a and b. e is for a held strain, and d for a free crystal.", "The values leave out spin–orbit coupling.", "The remaining notes are on the crystal's structure and ground state.", "Without spin–orbit coupling, a narrow gap in r²SCAN+rVV10 of a compound of Sb, Te, Hg or Tl can be too wide as well as too narrow."], "values": {"largest_longitudinal_e_C_per_m2": 0.26, "largest_longitudinal_d_pC_per_N": 10.3, "largest_shear_d_pC_per_N": 9.9, "size_of_hydrostatic_d_pC_per_N": 10.4, "largest_longitudinal_g_mV_m_per_N": 133, "largest_thickness_coupling_k2_percent": 3.3, "largest_shear_thickness_coupling_k2_percent": 1.4, "largest_clamped_film_e31f_C_per_m2": 0.1, "largest_harvesting_figure_GPa": 0.1, "e_C_per_m2": {"e11": -0.01, "e12": -0.01, "e13": -0.02, "e15": -0.03, "e24": -0.07, "e26": 0.01, "e31": -0.15, "e32": -0.09, "e33": -0.25, "e35": -0.02}, "d_pC_per_N": {"d11": 0.7, "d12": -0.5, "d13": -1.0, "d15": -8.3, "d24": -8.9, "d26": -1.4, "d31": -1.8, "d32": 0.3, "d33": -8.9, "d35": -4.8}, "elastic_constants_GPa": {"C11": 44.3, "C12": 17.8, "C13": 8.0, "C22": 68.6, "C23": 10.2, "C33": 27.6, "C44": 8.3, "C55": 4.5, "C66": 16.7, "C15": 2.1, "C25": -2.9, "C35": -0.6, "C46": -3.5}}, "structure": {"cell": {"a": 6.799, "b": 4.073, "c": 7.56, "beta": 106.9}, "sites": [["In", "1a", 0, 0, 0], ["In", "1b", 0.4662, 0.5, 0.0224], ["Sb", "1a", 0.2001, 0, 0.3854], ["Sb", "1b", 0.4986, 0.5, 0.401], ["Se", "1a", 0.5966, 0, 0.8639], ["Se", "1b", 0.0806, 0.5, 0.8069]], "relaxed_in": "r²SCAN+rVV10", "starting_structure": "a calculated one from the Alexandria database"}, "ground_state": {"method": "r²SCAN+rVV10", "program": "dft", "energy_above_hull_meV_per_atom": 28, "magnetic_order": "none"}, "notes_on_the_results": {"notes": ["The longitudinal e is largest in size along (x, y, z) = (0.19, 0.00, 0.98), at −0.26 C/m². Of that, +0.12 comes from the electrons with the atoms held, and −0.38 from the atoms' shifts, which follow the vibration at 129 cm⁻¹ (52% Sb and 42% Se, by kinetic energy).", "A plate's most nearly longitudinal thickness vibration has a coupling k² of up to 3.3%, with the plate's normal along (x, y, z) = (0.30, 0.00, 0.95). Along it, the static permittivity with the cell held is 8.4, and the stiffness against stretching is 26 GPa. A shear thickness vibration's k² is up to 1.4%, with the normal along (x, y, z) = (0.39, 0.63, 0.67).", "In a film that its substrate holds in the plane, the transverse coefficient e₃₁,f, which is the charge on its faces for a stretch in the plane, is up to 0.10 C/m² in size, with the film's normal along (x, y, z) = (−0.20, 0.00, 0.98). The harvesting figure e₃₁,f²/ε is up to 0.1 GPa, with the normal along (x, y, z) = (−0.20, 0.00, 0.98), where the film's relative permittivity is 8.7.", "In size, the largest longitudinal d is 10.3 pC/N, along (x, y, z) = (0.39, 0.00, 0.92). The largest voltage coefficient g of a plate with electrodes on its faces, which is d over the free crystal's permittivity, both along its normal, is 133 mV m/N, along (x, y, z) = (0.36, 0.00, 0.93). The largest shear coefficient of any cut is 9.9 pC/N in size, with the field along (x, y, z) = (0.95, 0.00, 0.32), and the shear in a plane that contains the field. The hydrostatic coefficient, which is the polarisation that an equal pressure on all sides gives, is 10.4 pC/N in size."]}, "run_times": {"this_property": ["r²SCAN+rVV10 finite-difference Γ-point phonons with their ground state (6 atoms, 120 k-points): 3.1 min on 16 vCPUs (AMD EPYC).", "r²SCAN DFPT permittivity and Born charges with their ground state (6 atoms, 120 k-points, 840-point k-mesh for the field's response in a reduced basis): 4.0 min on 16 vCPUs (AMD EPYC).", "r²SCAN+rVV10 single point with Berry-phase polarisation, 5 runs (6 atoms, 200 k-points): 88 to 91 s each on 4 vCPUs (Intel Xeon), summing to 7.5 min.", "r²SCAN+rVV10 single point with Berry-phase polarisation, 4 runs (6 atoms, 200 k-points): 20 to 34 s each on 16 vCPUs (AMD EPYC), summing to 1.8 min.", "Together these used 2.9 vCPU-hours."]}}